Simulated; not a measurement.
{"formula": "Y2Fe5C4", "space_group": "Fmmm", "property": "Bader charges", "method": {"name": "r²SCAN, with Bader's analysis of the density", "program": "our DFT code", "known_error": "In our tests on over 100 crystals, our DFT code's and VASP's mean charges of an element differed by 0.01 e in the median, and by about 0.3 e at most, in perchlorates, where our DFT code's match a calculation with all the electrons."}, "notes": ["Sites are numbered by element in the order of the structure's list, and are given only where an element's atoms differ by 0.05 e or more.", "A Bader charge is not an oxidation state: in a salt it's usually smaller, and in an alloy it also counts how the atoms share the space.", "Our own script averages the atoms' charges, and gives any maximum of the density on a bond between two like atoms of a non-metal or metalloid to those atoms.", "Electrons between the atoms, as in an electride, count as an atom's unless the density has a maximum there.", "The remaining notes are on the crystal's structure and ground state.", "r²SCAN puts the magnetic metals Cr, Fe and Co too low in energy beside many of their compounds, so one that has been made can seem unstable, most of all where that element is among its competing phases.", "r²SCAN can give a metal moments that are too large, or that the real one lacks, and can choose the wrong order."], "values": {"mean_charges_e": {"Y": 1.6, "Fe": 0.45, "C": -1.36}, "charges_of_unlike_sites_e": {"Fe1": 0.27, "Fe2": 0.48, "Fe3": 0.51}, "mean_basin_volumes_Å3": {"Y": 13.7, "Fe": 10.3, "C": 10.5}}, "structure": {"cell": {"a": 4.835, "b": 9.783, "c": 10.234}, "sites": [["Y", "8i", 0, 0, 0.3477], ["Fe", "4a", 0, 0, 0], ["Fe", "8e", 0.25, 0.25, 0], ["Fe", "8f", 0.25, 0.25, 0.25], ["C", "16m", 0, 0.1525, 0.1351]], "relaxed_in": "r²SCAN", "starting_structure": "a calculated one from the Open Quantum Materials Database"}, "ground_state": {"method": "r²SCAN", "program": "our DFT code", "energy_above_hull_meV_per_atom": 200, "magnetic_order": "ferrimagnetic"}, "run_times": {"this_property": ["Our DFT code, r²SCAN single point with Bader charges (11 atoms, 768 k-points, spin-polarised): 39 s on 16 vCPUs (AMD EPYC)."]}}